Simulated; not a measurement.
{"reaction": "SiH3(CH2SiMe3) → SiH3 + CH2SiMe3", "what": "Loss of CH2SiMe3 from (trimethylsilylmethyl)silane as a radical, in the gas", "ligands": {"CH2SiMe3": "trimethylsilylmethyl"}, "about": "Each species is calculated as one uncharged molecule in vacuum, in its lowest form found, whatever its form in a real solid, liquid or vapour. Molecules are chosen to fill series, and some have never been made.", "series": ["Loss of X from SiH3X as a radical, in the gas", "Loss of CH2SiMe3 from Si(CH2SiMe3)Z3 as a radical, in the gas"], "method": {"program": "The DFT code, in Gaussian basis sets, with all electrons and scalar relativity (X2C).", "structures": "Shapes, conformers and spins were searched with the learned potential OrbMol-v2. The lowest few of each spin were then relaxed in PBE0-D3(BJ), which also gave the harmonic vibrations. That used x2c-TZVPPall on C and H, and the energies' basis on other atoms.", "energies": "Single points on those structures, each with a search for lower electronic states, in x2c-TZVPPall (quadruple zeta from K on) with added diffuse functions, and with no counterpoise correction. Open shells are unrestricted, and so is a singlet where that lowers it. Each species has the spin that is lowest in ωB97M-V, which is the main method. ωB97M(2) is a double hybrid.", "CCSD(T)": "On restricted Hartree–Fock orbitals, in x2c-TZVPPall, plus MP2's change on going to x2c-QZVPPall with added diffuse functions. Hf to Hg instead have cc-pwCVTZ-PP and cc-pwCVQZ-PP, with core potentials. The valence is correlated, with any shells just under it, and the rest is frozen. It isn't extrapolated to a complete basis.", "thermal_terms": "An ideal gas at 1 bar, of rigid rotors with PBE0-D3(BJ)'s unscaled harmonic vibrations. The entropy of modes under about 100 cm⁻¹ is damped by Grimme's formula. Only one conformer counts, so entropies and free energies of floppy molecules are rough. All the methods share these terms, and the spin–orbit shift.", "charges_and_bond_orders": "Intrinsic charges and spin populations come from the DFT code's own form of intrinsic atomic orbitals, and bond orders are Wiberg–Mayer indices in similar orbitals.", "spin_orbit_coupling": "Only degenerate radicals' first-order lowering is counted, from their PBE0 orbitals, or for a free atom from the DFT code's built-in PBE atom."}, "check_against_measurements": "On 36 measured main-group bond enthalpies (nearly all to H, halogens or alkyls, and none of them to Ga or In), ωB97M-V is off by a mean of 10 kJ/mol (3.1%), and passes the marks that were set beforehand. Its changes between like molecules are 18% off, and 40 of the 40 clear ones have the right sign. The other methods' mean errors are PBE0-D3(BJ) 4.7% on 39, r²SCAN-D4 5.4% on 39, ωB97M(2) 3.3%, CCSD(T) 3.3% on 38. Cases that the two ωB97M functionals were probably fitted to don't count for those.", "check_of_the_search": "Of 139 random reactions that were searched again, with 2.5 times the effort and other random starts, 0 of 263 species and 2 of 32 saddles came out over 4 kJ/mol lower. The largest fall in a barrier was 41 kJ/mol (13%). The reaction enthalpies moved by a mean of 0.1 kJ/mol (0.04%). That leaves out 1 whose repeat hadn't ended.", "products_less_reactants": {"enthalpy_at_298_K_kJ_per_mol": {"ωB97M-V": 375.0, "PBE0-D3(BJ)": 357.4, "r²SCAN-D4": 339.0, "ωB97M(2)": 375.0, "CCSD(T)": 365.9}, "agreement": "The 5 values agree on its sign. They span 36 kJ/mol, or 10% of ωB97M-V's.", "its_parts_kJ_per_mol": {"ωB97M-V electronic energy": 391.0, "spin–orbit shift": 0.0, "PBE0-D3(BJ) zero-point energy": -21.3, "heating to 298 K": 5.3}, "PBE0-D3(BJ)_entropy_at_298_K_J_per_mol_K": 178, "ωB97M-V_Gibbs_energy_at_1_bar_kJ_per_mol": {"298 K": 322, "500 K": 285, "700 K": 249}, "D3(BJ)_dispersion's_part_of_PBE0's_value_kJ_per_mol": 11.7}, "the_broken_bond_in_PBE0-D3(BJ)": {"ligand": "CH2SiMe3", "distances_Å": {"Si–C": 1.866}, "bond_order": 0.94, "relaxed_force_constant_N_per_m": 284, "ligand's_intrinsic_charge_e": -0.25, "ligand's_Bader_charge_e": -0.68, "electronic_energy_to_part_the_unrelaxed_fragments_kJ_per_mol": 415, "their_relaxation_afterwards_kJ_per_mol": {"the rest": -2, "the ligand": -40}}, "ceilings_on_the_rate": {"method": "A rough ceiling, as no path was searched: the equilibrium constant, times the rate at which the two products would rejoin if every collision of hard spheres 5 Å across did so, and at most kT/h. A barrier to rejoining, a change of spin or the need to line up makes the real rate lower, perhaps by powers of ten. It's the forward rate alone, in the high-pressure limit, so a small molecule at a reactor's pressure can be far slower, and a surface far faster. The rates aren't checked against measurements, and an error of 10 kJ/mol changes one 8-fold at 300 °C. The methods share their entropies, whose error can be tenfold too, and isn't in the spread.", "200 °C": {"log10_of_the_rate_per_s": {"ωB97M-V": -22.1, "PBE0-D3(BJ)": -20.2, "r²SCAN-D4": -18.2, "ωB97M(2)": -22.1, "CCSD(T)": -21.1}, "spread_across_methods_in_powers_of_ten": 4.0, "in_ωB97M-V": {"set_by": "the products' parting", "ΔH_kJ_per_mol": 375, "log10_of_the_prefactor_of_exp(−ΔH/RT)_per_s": 19.3}}, "300 °C": {"log10_of_the_rate_per_s": {"ωB97M-V": -14.9, "PBE0-D3(BJ)": -13.3, "r²SCAN-D4": -11.6, "ωB97M(2)": -14.9, "CCSD(T)": -14.1}, "spread_across_methods_in_powers_of_ten": 3.3, "in_ωB97M-V": {"set_by": "the products' parting", "ΔH_kJ_per_mol": 375, "log10_of_the_prefactor_of_exp(−ΔH/RT)_per_s": 19.3}}, "400 °C": {"log10_of_the_rate_per_s": {"ωB97M-V": -9.8, "PBE0-D3(BJ)": -8.5, "r²SCAN-D4": -7.1, "ωB97M(2)": -9.8, "CCSD(T)": -9.1}, "spread_across_methods_in_powers_of_ten": 2.8, "in_ωB97M-V": {"set_by": "the products' parting", "ΔH_kJ_per_mol": 374, "log10_of_the_prefactor_of_exp(−ΔH/RT)_per_s": 19.2}}}, "species": [{"species": "SiH3(CH2SiMe3)", "name": "(trimethylsilylmethyl)silane", "formula": "C4H14Si2", "spin": "singlet", "starts_relaxed": {"by the learned potential": 24, "by DFT, until clearly higher": 2}, "in_PBE0-D3(BJ)": {"bonds_to_the_centre": [{"ligand": "H", "count": 3, "distances_Å": {"Si–H": 1.488}, "bond_order": 0.95, "relaxed_force_constant_N_per_m": 278, "ligand's_intrinsic_charge_e": -0.12}, {"ligand": "CH2SiMe3", "count": 1, "distances_Å": {"Si–C": 1.866}, "bond_order": 0.94, "relaxed_force_constant_N_per_m": 284, "ligand's_intrinsic_charge_e": -0.25}], "angles_degrees": {"C–Si–H": [111, 112], "H–Si–H": [108]}, "centre's_charge_e": {"intrinsic": 0.64, "Bader": 2.72}, "dipole_moment_D": 1.04, "highest_filled_level_eV": -8.17, "orbital_gap_eV": 7.87, "zero_point_energy_kJ_per_mol": 426.8, "entropy_at_298_K_J_per_mol_K": 427, "strongest_harmonic_infrared_bands_[cm⁻¹,km/mol]": [[859, 220], [866, 201], [941, 143], [952, 116], [2206, 332]], "atoms_Å": "Si 0.000 0.000 0.000; H 0.845 0.253 -1.199; H -1.086 1.018 0.011; H 0.843 0.222 1.205; C -1.003 -1.881 3.047; Si -1.868 -2.158 1.408; C -2.362 -3.960 1.261; C -3.397 -1.079 1.308; C -0.703 -1.728 -0.006; H -0.734 -0.832 3.187; H -1.648 -2.174 3.878; H -0.085 -2.470 3.113; H -1.488 -4.613 1.319; H -3.047 -4.246 2.062; H -2.862 -4.155 0.309; H -3.147 -0.021 1.404; H -4.101 -1.331 2.104; H -3.912 -1.214 0.353; H 0.133 -2.436 0.001; H -1.234 -1.882 -0.952"}}, {"species": "SiH3", "name": "silyl radical", "formula": "H3Si", "spin": "doublet", "⟨S²⟩_in_ωB97M-V": 0.751, "starts_relaxed": {"by the learned potential": 16, "by DFT, until clearly higher": 3}, "in_PBE0-D3(BJ)": {"bonds_to_the_centre": [{"ligand": "H", "count": 3, "distances_Å": {"Si–H": 1.485}, "bond_order": 0.98, "relaxed_force_constant_N_per_m": 282, "ligand's_intrinsic_charge_e": -0.1}], "angles_degrees": {"H–Si–H": [111]}, "centre's_charge_e": {"intrinsic": 0.3, "Bader": 2.0}, "centre's_intrinsic_spin_population": 1.01, "dipole_moment_D": 0.01, "highest_filled_level_eV": -6.4, "orbital_gap_eV": 3.84, "zero_point_energy_kJ_per_mol": 55.4, "entropy_at_298_K_J_per_mol_K": 217, "strongest_harmonic_infrared_bands_[cm⁻¹,km/mol]": [[746, 54], [925, 114], [2195, 7], [2235, 209]], "atoms_Å": "Si 0.000 0.000 0.000; H 1.078 -0.775 -0.666; H 0.330 1.447 0.047; H -0.283 -0.531 1.358"}}, {"species": "CH2SiMe3", "name": "trimethylsilylmethyl radical", "formula": "C4H11Si", "smiles": "[CH2][Si](C)(C)C", "spin": "doublet", "⟨S²⟩_in_ωB97M-V": 0.753}], "run_times": ["search over shapes, conformers and spins, with the learned potential OrbMol-v2, 3 runs (4 to 20 atoms): 11 to 27 s each on 4 vCPUs (AMD EPYC).", "PBE0-D3(BJ) relaxations and vibrations, in the DFT code (20 atoms): 85 s on 8 vCPUs (AMD EPYC).", "single points in four functionals, with PBE0's charges and bond orders, in the DFT code (20 atoms): 80 s on 8 vCPUs (AMD EPYC).", "PBE0-D3(BJ) relaxations and vibrations, in the DFT code, 2 runs (4 to 16 atoms): 10 to 125 s each on 4 vCPUs (AMD EPYC).", "single points in four functionals, with PBE0's charges and bond orders, in the DFT code, 2 runs (4 to 16 atoms): 11 to 114 s each on 4 vCPUs (AMD EPYC).", "CCSD(T) in a triple-zeta basis, and MP2 in a quadruple-zeta one, in the DFT code, 2 runs (16 to 20 atoms): 217 to 222 s each on 16 vCPUs (AMD EPYC).", "CCSD(T) in a triple-zeta basis, and MP2 in a quadruple-zeta one, in the DFT code (4 atoms): 4 s on 4 vCPUs (AMD EPYC).", "PBE0-D3(BJ) single points of the two unrelaxed fragments, in the DFT code (16 atoms): 5 s on 4 vCPUs (AMD EPYC)."]}